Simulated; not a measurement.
{"formula": "CsRb2YBr6", "space_group": "P2_1/c", "property": "relaxed structure and formation energy", "method": {"name": "r²SCAN+rVV10", "program": "dft"}, "notes": ["A learned potential took the relaxation's first steps, and DFT finished it. No distortion of lower symmetry was looked for, except any that an order of spins or orbitals brings, so the crystal may be unstable against one.", "The hull is built from a list of measured and predicted phases of these elements, in the same method. Most of those were relaxed by a learned potential and then loosely by DFT, which in a few left the potential's cell as it was.", "In our tests the cohesive energies of 22 transition metals missed by 0.4 eV per atom on average, and a compound carries its elements' errors in proportion.", "A label such as Br1 counts that element's sites, in the structure's order.", "The formation energy is relative to bcc Cs, bcc Rb, hcp Y (ferromagnetic in r²SCAN+rVV10, unlike the real metal; the moments lower that metal by about 40 meV per Y atom) and solid Br₂.", "The gap of a halide in r²SCAN+rVV10 is typically 25 to 35% too narrow, by our tests."], "values": {"formation_energy_eV_per_atom": -2.086, "energy_above_hull_meV_per_atom": 38, "cohesive_energy_eV_per_atom": 3.65, "band_gap_eV": 4.89, "gap_is_direct": false, "least_direct_gap_eV": 4.97, "density_g_per_cm3": 3.69, "volume_Å3_per_atom": 39.23, "magnetic_order": "none", "dimensions_of_bonding": 3, "is_polar": false, "nearest_neighbours_Å": {"Y–Br": 2.79, "Rb–Br": 3.36, "Cs–Br": 3.46}, "neighbours": {"Cs": "6 Br (2 at 3.46, 2 at 3.51 and 2 at 3.62 Å) [CsBr₆ octahedron, angles 77 to 103°]", "Rb": "7 Br at 3.36 to 3.71 Å", "Y": "6 Br (4 at 2.79 and 2 at 2.82 Å) [YBr₆ octahedron]", "Br1": "1 Y at 2.79 Å, 3 Rb (1 at 3.42 and 2 at 3.71 Å) and 1 Cs at 3.46 Å", "Br2": "1 Y at 2.82 Å, 2 Rb at 3.47 and 3.53 Å and 1 Cs at 3.62 Å", "Br3": "1 Y at 2.79 Å, 2 Rb at 3.36 and 3.38 Å and 1 Cs at 3.51 Å"}, "lowest_mixture_of_other_formulas": [{"formula": "Rb3YBr6", "space_group": "Pnma", "share_of_atoms": 0.667, "formation_energy_eV_per_atom": -2.104, "structure_is_by_analogy": true}, {"formula": "Cs3YBr6", "space_group": "P4_2/m", "share_of_atoms": 0.333, "formation_energy_eV_per_atom": -2.163, "structure_is_by_analogy": true}], "energy_above_that_mixture_meV_per_atom": 38}, "structure": {"cell": {"a": 7.93, "b": 8.847, "c": 13.163, "beta": 121.82}, "sites": [["Cs", "2a", 0, 0, 0], ["Rb", "4e", 0.2014, 0.0858, 0.7399], ["Y", "2d", 0.5, 0, 0.5], ["Br", "4e", 0.1615, 0.1601, 0.4502], ["Br", "4e", 0.2683, 0.7364, 0.4076], ["Br", "4e", 0.4313, 0.0788, 0.2762]], "relaxed_in": "r²SCAN+rVV10", "before_relaxation": {"source": "a calculated one from the Alexandria database", "space_group": "P2_1/c", "cell": {"a": 8.257, "b": 8.835, "c": 14.232, "beta": 124.18}, "sites": [["Cs", "2a", 0, 0, 0], ["Rb", "4e", 0.2106, 0.0767, 0.7418], ["Y", "2d", 0.5, 0, 0.5], ["Br", "4e", 0.1681, 0.1698, 0.442], ["Br", "4e", 0.2637, 0.736, 0.4153], ["Br", "4e", 0.423, 0.0649, 0.2841]]}}, "notes_on_the_results": {"notes": ["Another structure of this formula, one from the Materials Project in space group Fm-3m, lies 109 meV per atom above the crystal.", "No moments survive from a start with parallel spins.", "The band gap is indirect, from the zone-boundary point k = (0, 0.5, 0.5) to Γ. The least direct gap lies at a point near k = (0.11, 0, −0.3). Here k is in the reciprocal axes of the conventional cell."], "on_the_method": {"known_error": "On compounds with a large volume per atom in our tests, it missed measured formation enthalpies by 0.06 eV per atom and volumes by 1.7% on average. Its competing phases and elements may have used any of our builds. Put on one zero, their energies agreed within 0.13 meV per atom in nine of ten, but about one magnetic run in fifty ended in another state."}}, "run_times": {"relaxation_and_ground_state": ["The learned potential PET-MAD, first guess at the structure, which DFT may not use (20 atoms): 11 s on 4 vCPUs (AMD EPYC).", "r²SCAN+rVV10 single point (20 atoms, 12 k-points, spin-polarised): 15 s on 16 vCPUs (Intel Xeon).", "r²SCAN+rVV10 relaxation, 2 runs (20 atoms): 15 s (12 k-points, 6 steps) and 16 s (60 k-points, 2 steps) on 16 vCPUs (Intel Xeon).", "r²SCAN+rVV10 single point with band energies, 4 runs (20 atoms, 12 k-points): from 12 s (bands at 20 k-points) to 38 s (bands at 60 k-points) on 16 vCPUs (Intel Xeon), summing to 78 s.", "Together these used 34 vCPU-minutes."]}}